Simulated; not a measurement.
{"formula": "C4H8CdO6", "space_group": "P2_1/c", "property": "Bader charges", "method": {"name": "r²SCAN+rVV10, with Bader's analysis of the density", "program": "our DFT code", "known_error": "In our tests on over 100 crystals, our DFT code's and VASP's mean charges of an element differed by 0.01 e in the median, and by about 0.3 e at most, in perchlorates, where our DFT code's match a calculation with all the electrons."}, "notes": ["Sites are numbered by element in the order of the structure's list, and are given only where an element's atoms differ by 0.05 e or more.", "A Bader charge is not an oxidation state: in a salt it's usually smaller, and in an alloy it also counts how the atoms share the space.", "Our own script averages the atoms' charges, and gives any maximum of the density on a bond between two like atoms of a non-metal or metalloid to those atoms.", "The remaining notes are on the crystal's structure and ground state.", "The gap in r²SCAN+rVV10 is typically 20 to 30% too narrow, by our tests."], "caution": "The crystal's structure or ground state is in some doubt; see the notes after the results.", "structure": {"cell": {"a": 7.104, "b": 14.671, "c": 7.925, "beta": 126.21}, "sites": [["Cd", "4e", 0.1012, 0.1971, 0.094], ["H", "4e", 0.0451, 0.5044, 0.199], ["H", "4e", 0.2299, 0.6597, 0.8281], ["H", "4e", 0.2526, 0.5738, 0.7256], ["H", "4e", 0.2638, 0.5687, 0.4076], ["H", "4e", 0.2907, 0.497, 0.0563], ["H", "4e", 0.406, 0.0595, 0.791], ["H", "4e", 0.4475, 0.1923, 0.941], ["H", "4e", 0.5462, 0.21, 0.8107], ["C", "4e", 0.0775, 0.6387, 0.12], ["C", "4e", 0.1856, 0.5523, 0.2444], ["C", "4e", 0.3613, 0.5082, 0.2199], ["C", "4e", 0.4169, 0.0621, 0.1857], ["O", "4e", 0.0293, 0.1915, 0.3345], ["O", "4e", 0.0899, 0.6586, -0.0269], ["O", "4e", 0.2381, 0.6414, 0.7141], ["O", "4e", 0.2755, 0.0398, 0.2258], ["O", "4e", 0.3765, 0.1297, 0.0695], ["O", "4e", 0.4574, 0.2375, 0.8552]], "relaxed_in": "r²SCAN+rVV10", "starting_structure": "a measured one from the Crystallography Open Database"}, "values": {"mean_charges_e": {"Cd": 1.41, "H": 0.35, "C": 0.84, "O": -1.26}, "charges_of_unlike_sites_e": {"H1": 0.08, "H2": 0.64, "H3": 0.64, "H4": 0.03, "H5": 0.07, "H6": 0.05, "H7": 0.64, "H8": 0.62, "C1": 1.68, "C2": 0.01, "C3": 0.0, "C4": 1.68}, "mean_basin_volumes_Å3": {"Cd": 14.8, "H": 3.6, "C": 6.4, "O": 16.2}}, "ground_state": {"method": "r²SCAN+rVV10", "program": "our DFT code", "energy_above_hull_meV_per_atom": 70, "magnetic_order": "none"}, "notes_on_the_results": {"notes": ["The remaining notes are on the crystal's structure and ground state.", "The crystal's relaxation moved far from the starting structure.", "Its volume ends 8% smaller than in the measured structure from which it began. The calculation leaves out thermal and zero-point expansion."]}, "run_times": {"this_property": ["Our DFT code, r²SCAN+rVV10 single point with Bader charges (76 atoms, 60 k-points): 43 s on 16 vCPUs (AMD EPYC)."]}}